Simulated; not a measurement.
{"material": "amorphous Sr₀.₇Sc₀.₃O₁.₁₅ on GaN", "family": "amorphous insulators on GaN and silicon carbide", "design": {"channel": "GaN", "host": "Sr", "guest": "Sc", "share": 0.3, "nitrogen": 0}, "what": "one periodic stack of amorphous Sr₀.₇Sc₀.₃O₁.₁₅ and GaN(0001), with two interfaces", "formula": "Ga120Sc16Sr37H18N120O70", "method": "Quenched from the melt with the learned potential PET-MAD, and partly relaxed in r²SCAN with the channel's inner planes held. The barriers use this stack's line-up, HSE06 edges for the channel, and dielectric-dependent PBE0 edges for the vibrating glass. The channel is two mirrored halves, whose backs are capped with hydrogen and face each other across a gap.", "check_against_measurements": {"summary": "Barriers for holes were compared with 18 photoemission values from three groups, mostly of simple oxides on GaN. A change of insulator within one group's values was 0.63 eV off, against 1.03 eV for predicting no change, but among the metal oxides alone it was hardly better than predicting no change. Barriers for electrons failed the same check (1.6 eV off, no better than no change), and oxynitrides, the interface's own dipole and the other properties are unchecked.", "properties": {"barrier for holes": {"bar": "missed, with an error in a change of 0.63 eV, where 0.5 was allowed and predicting no change gives 1.03", "least_change_taken_as_resolved": "0.65 eV"}}, "failed": {"barrier for electrons": "an error in a change of 1.63 eV, against a bar of 0.50 and 1.60 for predicting no change"}}, "known_limit": "Against 12 measured cases on GaN and SiC, ten of this method's conduction edges were within about 0.8 eV, as often high as low. MgO's was about 3 eV too low, and that of an oxide of Al and Ti 1.5 eV too high. So a change in the barrier for electrons between insulators was no better than predicting none.", "caveats": ["By our own rule, a cell is partly crystallised if its cations' strongest Bragg peak is over half a perfect crystal's. Glassy ones have 0.15 to 0.4 of it, and some lie between.", "The hybrid's gaps of these glasses can miss those of real films by about 2 eV either way. Silica's is 9.9 eV against a measured 8.9 (Afanas'ev and Stesmans, 2000), and MgO's barriers on GaN are 2.3 eV for holes and 0.1 for electrons, against a measured 1.2 and 2.8 (Supardan and colleagues, 2019)."], "quench_ps": 13.8, "partly_crystallised": false, "strongest_bragg_peak_of_the_cations": 0.375, "barriers_ev": {"electrons": 1.409, "holes": 0.241}, "r2scan_gap_at_one_k_point_ev": 1.538, "largest_force_left_ev_angstrom": 0.095, "structure_from_learned_potential": {"lattice_angstrom": [[9.567, 5.524, 0.0], [-9.567, 5.524, 0.0], [0.0, 0.0, 53.198]], "sites_fractional": [["Ga", 0.0115, 0.5003, 0.5278], ["Ga", 0.1636, 0.8273, 0.5289], ["Ga", 0.9949, 0.9958, 0.5303], ["Ga", 0.1674, 0.336, 0.5179], ["Ga", 0.3375, 0.6709, 0.5254], ["Ga", 0.3334, 0.1713, 0.5299], ["Ga", 0.4935, 0.4931, 0.5283], ["Ga", 0.6662, 0.8333, 0.5279], ["Ga", 0.4999, 0.0031, 0.5302], ["Ga", 0.6735, 0.3392, 0.5317], ["Ga", 0.8328, 0.6612, 0.5182], ["Ga", 0.834, 0.1665, 0.5295], ["N", 0.1691, 0.6683, 0.5143], ["N", 0.329, 0.0001, 0.5172], ["N", 0.1628, 0.1638, 0.5158], ["N", 0.3356, 0.502, 0.5133], ["N", 0.5051, 0.84, 0.515], ["N", 0.5037, 0.3327, 0.5165], ["N", 0.6634, 0.6619, 0.5155], ["N", 0.8332, 0.9989, 0.5161], ["N", 0.6688, 0.1713, 0.5172], ["N", 0.8413, 0.4977, 0.5153], ["N", 0.9996, 0.8335, 0.5155], ["N", 0.9969, 0.3299, 0.5139], ["Ga", 0.1667, 0.6672, 0.4784], ["Ga", 0.3337, 0.0001, 0.48], ["Ga", 0.1666, 0.1631, 0.4783], ["Ga", 0.336, 0.5027, 0.477], ["Ga", 0.5014, 0.836, 0.4788], ["Ga", 0.501, 0.3326, 0.4797], ["Ga", 0.6635, 0.6665, 0.4779], ["Ga", 0.8336, 0.0005, 0.4795], ["Ga", 0.6664, 0.167, 0.4802], ["Ga", 0.8335, 0.4955, 0.478], ["Ga", 0.0033, 0.8365, 0.4781], ["Ga", 0.9964, 0.3323, 0.4774], ["N", 0.0, 0.5, 0.4666], ["N", 0.1667, 0.8333, 0.4666], ["N", 0.0, 0.0, 0.4666], ["N", 0.1667, 0.3333, 0.4666], ["N", 0.3333, 0.6667, 0.4666], ["N", 0.3333, 0.1667, 0.4666], ["N", 0.5, 0.5, 0.4666], ["N", 0.6667, 0.8333, 0.4666], ["N", 0.5, 0.0, 0.4666], ["N", 0.6667, 0.3333, 0.4666], ["N", 0.8333, 0.6667, 0.4666], ["N", 0.8333, 0.1667, 0.4666], ["Ga", 0.0, 0.5, 0.4298], ["Ga", 0.1667, 0.8333, 0.4298], ["Ga", 0.0, 0.0, 0.4298], ["Ga", 0.1667, 0.3333, 0.4298], ["Ga", 0.3333, 0.6667, 0.4298], ["Ga", 0.3333, 0.1667, 0.4298], ["Ga", 0.5, 0.5, 0.4298], ["Ga", 0.6667, 0.8333, 0.4298], ["Ga", 0.5, 0.0, 0.4298], ["Ga", 0.6667, 0.3333, 0.4298], ["Ga", 0.8333, 0.6667, 0.4298], ["Ga", 0.8333, 0.1667, 0.4298], ["N", 0.1667, 0.6667, 0.4177], ["N", 0.3333, 1.0, 0.4177], ["N", 0.1667, 0.1667, 0.4177], ["N", 0.3333, 0.5, 0.4177], ["N", 0.5, 0.8333, 0.4177], ["N", 0.5, 0.3333, 0.4177], ["N", 0.6667, 0.6667, 0.4177], ["N", 0.8333, 1.0, 0.4177], ["N", 0.6667, 0.1667, 0.4177], ["N", 0.8333, 0.5, 0.4177], ["N", 0.0, 0.8333, 0.4177], ["N", 1.0, 0.3333, 0.4177], ["Ga", 0.1667, 0.6667, 0.381], ["Ga", 0.3333, 1.0, 0.381], ["Ga", 0.1667, 0.1667, 0.381], ["Ga", 0.3333, 0.5, 0.381], ["Ga", 0.5, 0.8333, 0.381], ["Ga", 0.5, 0.3333, 0.381], ["Ga", 0.6667, 0.6667, 0.381], ["Ga", 0.8333, 1.0, 0.381], ["Ga", 0.6667, 0.1667, 0.381], ["Ga", 0.8333, 0.5, 0.381], ["Ga", 0.0, 0.8333, 0.381], ["Ga", 1.0, 0.3333, 0.381], ["N", 0.0, 0.5, 0.3689], ["N", 0.1667, 0.8333, 0.3689], ["N", 0.0, 0.0, 0.3689], ["N", 0.1667, 0.3333, 0.3689], ["N", 0.3333, 0.6667, 0.3689], ["N", 0.3333, 0.1667, 0.3689], ["N", 0.5, 0.5, 0.3689], ["N", 0.6667, 0.8333, 0.3689], ["N", 0.5, 0.0, 0.3689], ["N", 0.6667, 0.3333, 0.3689], ["N", 0.8333, 0.6667, 0.3689], ["N", 0.8333, 0.1667, 0.3689], ["Ga", 0.0, 0.5, 0.3321], ["Ga", 0.1667, 0.8333, 0.3321], ["Ga", 0.0, 0.0, 0.3321], ["Ga", 0.1667, 0.3333, 0.3321], ["Ga", 0.3333, 0.6667, 0.3321], ["Ga", 0.3333, 0.1667, 0.3321], ["Ga", 0.5, 0.5, 0.3321], ["Ga", 0.6667, 0.8333, 0.3321], ["Ga", 0.5, 0.0, 0.3321], ["Ga", 0.6667, 0.3333, 0.3321], ["Ga", 0.8333, 0.6667, 0.3321], ["Ga", 0.8333, 0.1667, 0.3321], ["N", 0.1667, 0.6667, 0.3201], ["N", 0.3333, 1.0, 0.3201], ["N", 0.1667, 0.1667, 0.3201], ["N", 0.3333, 0.5, 0.3201], ["N", 0.5, 0.8333, 0.3201], ["N", 0.5, 0.3333, 0.3201], ["N", 0.6667, 0.6667, 0.3201], ["N", 0.8333, 1.0, 0.3201], ["N", 0.6667, 0.1667, 0.3201], ["N", 0.8333, 0.5, 0.3201], ["N", 0.0, 0.8333, 0.3201], ["N", 1.0, 0.3333, 0.3201], ["H", 0.3333, 1.0, 0.3009], ["H", 0.1667, 0.1667, 0.3009], ["H", 0.3333, 0.5, 0.3009], ["H", 0.5, 0.8333, 0.3009], ["H", 0.6667, 0.6667, 0.3009], ["H", 0.6667, 0.1667, 0.3009], ["H", 0.8333, 0.5, 0.3009], ["H", 0.0, 0.8333, 0.3009], ["H", 1.0, 0.3333, 0.3009], ["Ga", 0.0014, 0.4965, 0.9999], ["Ga", 0.1723, 0.8314, 0.9978], ["Ga", 0.9999, 0.9996, 0.0059], ["Ga", 0.1642, 0.332, 0.9975], ["Ga", 0.3337, 0.6694, 0.0121], ["Ga", 0.3367, 0.1651, 0.9991], ["Ga", 0.497, 0.4976, 0.9996], ["Ga", 0.6608, 0.8237, 0.9974], ["Ga", 0.498, 0.9985, 0.0], ["Ga", 0.6672, 0.3451, 0.0011], ["Ga", 0.8451, 0.6676, 0.9983], ["Ga", 0.8298, 0.1681, 0.9976], ["N", 0.1641, 0.6663, 0.0138], ["N", 0.332, 0.998, 0.012], ["N", 0.1682, 0.1683, 0.0113], ["N", 0.3295, 0.4978, 0.0127], ["N", 0.5044, 0.8362, 0.0132], ["N", 0.4952, 0.3329, 0.0129], ["N", 0.6714, 0.663, 0.0107], ["N", 0.8288, 0.9972, 0.01], ["N", 0.6656, 0.1702, 0.0114], ["N", 0.8397, 0.5029, 0.0127], ["N", 0.0072, 0.8359, 0.0118], ["N", 0.9987, 0.3272, 0.0114], ["Ga", 0.1621, 0.6666, 0.0503], ["Ga", 0.3329, 0.9997, 0.0484], ["Ga", 0.169, 0.1687, 0.0489], ["Ga", 0.3329, 0.4954, 0.0498], ["Ga", 0.5049, 0.8381, 0.0501], ["Ga", 0.4996, 0.3329, 0.049], ["Ga", 0.6678, 0.666, 0.0477], ["Ga", 0.831, 0.0002, 0.0485], ["Ga", 0.6671, 0.168, 0.0482], ["Ga", 0.8339, 0.5004, 0.0489], ["Ga", 0.0007, 0.8317, 0.049], ["Ga", 0.9998, 0.3322, 0.0481], ["N", 0.0, 0.5, 0.0609], ["N", 0.1667, 0.8333, 0.0609], ["N", 0.0, 0.0, 0.0609], ["N", 0.1667, 0.3333, 0.0609], ["N", 0.3333, 0.6667, 0.0609], ["N", 0.3333, 0.1667, 0.0609], ["N", 0.5, 0.5, 0.0609], ["N", 0.6667, 0.8333, 0.0609], ["N", 0.5, 0.0, 0.0609], ["N", 0.6667, 0.3333, 0.0609], ["N", 0.8333, 0.6667, 0.0609], ["N", 0.8333, 0.1667, 0.0609], ["Ga", 0.0, 0.5, 0.0976], ["Ga", 0.1667, 0.8333, 0.0976], ["Ga", 0.0, 0.0, 0.0976], ["Ga", 0.1667, 0.3333, 0.0976], ["Ga", 0.3333, 0.6667, 0.0976], ["Ga", 0.3333, 0.1667, 0.0976], ["Ga", 0.5, 0.5, 0.0976], ["Ga", 0.6667, 0.8333, 0.0976], ["Ga", 0.5, 0.0, 0.0976], ["Ga", 0.6667, 0.3333, 0.0976], ["Ga", 0.8333, 0.6667, 0.0976], ["Ga", 0.8333, 0.1667, 0.0976], ["N", 0.1667, 0.6667, 0.1097], ["N", 0.3333, 1.0, 0.1097], ["N", 0.1667, 0.1667, 0.1097], ["N", 0.3333, 0.5, 0.1097], ["N", 0.5, 0.8333, 0.1097], ["N", 0.5, 0.3333, 0.1097], ["N", 0.6667, 0.6667, 0.1097], ["N", 0.8333, 1.0, 0.1097], ["N", 0.6667, 0.1667, 0.1097], ["N", 0.8333, 0.5, 0.1097], ["N", 0.0, 0.8333, 0.1097], ["N", 1.0, 0.3333, 0.1097], ["Ga", 0.1667, 0.6667, 0.1465], ["Ga", 0.3333, 1.0, 0.1465], ["Ga", 0.1667, 0.1667, 0.1465], ["Ga", 0.3333, 0.5, 0.1465], ["Ga", 0.5, 0.8333, 0.1465], ["Ga", 0.5, 0.3333, 0.1465], ["Ga", 0.6667, 0.6667, 0.1465], ["Ga", 0.8333, 1.0, 0.1465], ["Ga", 0.6667, 0.1667, 0.1465], ["Ga", 0.8333, 0.5, 0.1465], ["Ga", 0.0, 0.8333, 0.1465], ["Ga", 1.0, 0.3333, 0.1465], ["N", 0.0, 0.5, 0.1585], ["N", 0.1667, 0.8333, 0.1585], ["N", 0.0, 0.0, 0.1585], ["N", 0.1667, 0.3333, 0.1585], ["N", 0.3333, 0.6667, 0.1585], ["N", 0.3333, 0.1667, 0.1585], ["N", 0.5, 0.5, 0.1585], ["N", 0.6667, 0.8333, 0.1585], ["N", 0.5, 0.0, 0.1585], ["N", 0.6667, 0.3333, 0.1585], ["N", 0.8333, 0.6667, 0.1585], ["N", 0.8333, 0.1667, 0.1585], ["Ga", 0.0, 0.5, 0.1953], ["Ga", 0.1667, 0.8333, 0.1953], ["Ga", 0.0, 0.0, 0.1953], ["Ga", 0.1667, 0.3333, 0.1953], ["Ga", 0.3333, 0.6667, 0.1953], ["Ga", 0.3333, 0.1667, 0.1953], ["Ga", 0.5, 0.5, 0.1953], ["Ga", 0.6667, 0.8333, 0.1953], ["Ga", 0.5, 0.0, 0.1953], ["Ga", 0.6667, 0.3333, 0.1953], ["Ga", 0.8333, 0.6667, 0.1953], ["Ga", 0.8333, 0.1667, 0.1953], ["N", 0.1667, 0.6667, 0.2073], ["N", 0.3333, 1.0, 0.2073], ["N", 0.1667, 0.1667, 0.2073], ["N", 0.3333, 0.5, 0.2073], ["N", 0.5, 0.8333, 0.2073], ["N", 0.5, 0.3333, 0.2073], ["N", 0.6667, 0.6667, 0.2073], ["N", 0.8333, 1.0, 0.2073], ["N", 0.6667, 0.1667, 0.2073], ["N", 0.8333, 0.5, 0.2073], ["N", 0.0, 0.8333, 0.2073], ["N", 1.0, 0.3333, 0.2073], ["H", 0.3333, 1.0, 0.2265], ["H", 0.1667, 0.1667, 0.2265], ["H", 0.3333, 0.5, 0.2265], ["H", 0.5, 0.8333, 0.2265], ["H", 0.6667, 0.6667, 0.2265], ["H", 0.6667, 0.1667, 0.2265], ["H", 0.8333, 0.5, 0.2265], ["H", 0.0, 0.8333, 0.2265], ["H", 1.0, 0.3333, 0.2265], ["O", 0.6608, 0.9967, 0.7815], ["Sr", 0.2353, 0.1514, 0.7798], ["Sc", 0.0716, 0.0053, 0.8365], ["Sc", 0.1767, 0.7625, 0.7574], ["O", 0.5006, 0.0009, 0.9658], ["O", 0.4151, 0.1399, 0.6204], ["O", 0.8674, 0.0938, 0.9026], ["O", 0.1826, 0.5857, 0.9221], ["Sr", 0.5196, 0.3619, 0.5912], ["Sc", 0.3888, 0.2701, 0.8345], ["O", 0.3544, 0.6764, 0.5588], ["O", 0.6407, 0.6842, 0.7991], ["O", 0.6323, 0.7407, 0.8557], ["O", 0.9885, 0.4259, 0.7731], ["Sr", 0.503, 0.0332, 0.8655], ["Sr", 0.6474, 0.3481, 0.8982], ["O", 0.8084, 0.1732, 0.9631], ["O", 0.3658, 0.7184, 0.6689], ["Sr", 0.9663, 0.2341, 0.8652], ["O", 0.0734, 0.779, 0.9097], ["Sr", 0.9913, 0.9557, 0.9036], ["O", 0.2167, 0.1853, 0.9154], ["Sr", 0.8836, 0.7915, 0.7736], ["O", 0.0117, 0.4979, 0.863], ["O", 0.7142, 0.78, 0.9079], ["O", 0.0383, 0.283, 0.6145], ["Sr", 0.1042, 0.2305, 0.5758], ["O", 0.7466, 0.2625, 0.7436], ["O", 0.3846, 0.5016, 0.8721], ["O", 0.4555, 0.4849, 0.5616], ["O", 0.9818, 0.6736, 0.7431], ["O", 0.2971, 0.067, 0.8213], ["O", 0.4662, 0.5443, 0.7428], ["Sr", 0.3, 0.0049, 0.5843], ["O", 0.1914, 0.2065, 0.8542], ["Sr", 0.1539, 0.1048, 0.7173], ["O", 0.9946, 0.9822, 0.5646], ["Sr", 0.4156, 0.5487, 0.6932], ["Sr", 0.3548, 0.8516, 0.703], ["O", 0.4304, 0.0593, 0.6778], ["Sc", 0.6393, 0.1963, 0.9546], ["O", 0.7115, 0.3977, 0.5645], ["Sr", 0.2313, 0.4708, 0.7621], ["O", 0.5827, 0.9838, 0.7209], ["Sr", 0.8446, 0.7412, 0.5779], ["O", 0.7642, 0.5817, 0.8791], ["Sc", 0.2372, 0.8552, 0.8226], ["O", 0.127, 0.2314, 0.7501], ["Sc", 0.9572, 0.6013, 0.8884], ["O", 0.352, 0.8095, 0.8437], ["O", 0.003, 0.066, 0.6825], ["O", 0.0734, 0.5899, 0.6097], ["Sc", 0.5083, 0.3972, 0.7352], ["O", 0.1934, 0.8033, 0.9646], ["O", 0.1811, 0.7243, 0.7942], ["Sc", 0.3333, 0.3121, 0.9455], ["Sc", 0.5976, 0.6147, 0.8863], ["Sc", 0.0296, 0.6471, 0.9435], ["O", 0.1779, 0.3358, 0.9627], ["Sc", 0.5763, 0.4708, 0.7929], ["Sr", 0.754, 0.9461, 0.6976], ["Sr", 0.7868, 0.6682, 0.8371], ["O", 0.883, 0.4829, 0.9183], ["O", 0.0479, 0.8022, 0.8354], ["O", 0.3941, 0.29, 0.7061], ["O", 0.4573, 0.4865, 0.9661], ["O", 0.4907, 0.4342, 0.9135], ["Sc", 0.3256, 0.3033, 0.8861], ["Sr", 0.7389, 0.9388, 0.8172], ["Sr", 0.3549, 0.219, 0.6589], ["O", 0.1338, 0.7876, 0.5629], ["O", 0.0408, 0.5063, 0.9669], ["Sr", 0.9742, 0.5249, 0.8123], ["O", 0.3765, 0.4457, 0.6521], ["Sr", 0.5707, 0.7963, 0.7523], ["O", 0.8932, 0.6843, 0.965], ["Sr", 0.3115, 0.614, 0.9568], ["O", 0.252, 0.9679, 0.7524], ["Sr", 0.4553, 0.9469, 0.6417], ["O", 0.9861, 0.0018, 0.8037], ["O", 0.5251, 0.8743, 0.8929], ["O", 0.638, 0.6292, 0.6029], ["O", 0.4444, 0.2351, 0.8701], ["O", 0.8615, 0.1784, 0.5633], ["O", 0.4932, 0.3, 0.7681], ["Sr", 0.8288, 0.6972, 0.7096], ["Sr", 0.9343, 0.0967, 0.642], ["Sr", 0.6736, 0.9974, 0.5867], ["O", 0.358, 0.3863, 0.8056], ["Sr", 0.5669, 0.6968, 0.6418], ["O", 0.5713, 0.1401, 0.9206], ["Sc", 0.8438, 0.4628, 0.7542], ["O", 0.6594, 0.3707, 0.9672], ["O", 0.316, 0.1932, 0.5634], ["Sr", 0.6763, 0.6132, 0.945], ["Sr", 0.5296, 0.0888, 0.7628], ["O", 0.9135, 0.9552, 0.8595], ["O", 0.4981, 0.0137, 0.5642], ["Sr", 0.661, 0.9544, 0.9329], ["O", 0.7927, 0.5371, 0.7861], ["Sc", 0.4964, 0.6554, 0.5805], ["Sr", 0.3169, 0.9842, 0.9348], ["Sr", 0.2133, 0.5248, 0.6366], ["Sr", 0.62, 0.2158, 0.7041], ["O", 0.6893, 0.9759, 0.6344], ["Sc", 0.1931, 0.6579, 0.5802], ["O", 0.3905, 0.6986, 0.6076], ["O", 0.3352, 0.1611, 0.9646], ["Sr", 0.8925, 0.3748, 0.5916], ["O", 0.3021, 0.7055, 0.7421], ["O", 0.0606, 0.4858, 0.56], ["O", 0.5906, 0.4183, 0.8276], ["O", 0.6577, 0.7122, 0.6849], ["O", 0.727, 0.0723, 0.8531], ["O", 0.6214, 0.788, 0.9646], ["Sc", 0.718, 0.9247, 0.878], ["Sr", 0.8807, 0.1641, 0.7595], ["Sr", 0.9952, 0.3322, 0.9338], ["Sr", 0.2941, 0.6634, 0.8831], ["Sr", 0.4307, 0.6108, 0.8296], ["O", 0.8171, 0.8709, 0.7371], ["O", 0.7044, 0.4665, 0.7241], ["O", 0.6689, 0.8107, 0.5622]]}, "structure_after_r2scan": {"lattice_angstrom": [[9.567, 5.524, 0.0], [-9.567, 5.524, 0.0], [0.0, 0.0, 53.198]], "sites_fractional": [["Ga", 0.0128, 0.5002, 0.5283], ["Ga", 0.1644, 0.8267, 0.529], ["Ga", 0.9963, 0.9964, 0.5302], ["Ga", 0.1679, 0.3368, 0.5185], ["Ga", 0.3384, 0.6715, 0.5255], ["Ga", 0.3338, 0.1724, 0.5299], ["Ga", 0.4942, 0.4938, 0.5284], ["Ga", 0.6667, 0.8343, 0.5282], ["Ga", 0.4994, 0.0029, 0.53], ["Ga", 0.6728, 0.3387, 0.5318], ["Ga", 0.8331, 0.6613, 0.5188], ["Ga", 0.8337, 0.1664, 0.5294], ["N", 0.1695, 0.6679, 0.5144], ["N", 0.3287, 0.0004, 0.5171], ["N", 0.1635, 0.1648, 0.5158], ["N", 0.3362, 0.5024, 0.5135], ["N", 0.5058, 0.8404, 0.5149], ["N", 0.5042, 0.3335, 0.5164], ["N", 0.6642, 0.6629, 0.5156], ["N", 0.8342, 0.9993, 0.516], ["N", 0.6686, 0.1712, 0.5171], ["N", 0.8417, 0.4978, 0.5156], ["N", 0.0002, 0.8332, 0.5157], ["N", 0.9972, 0.3303, 0.514], ["Ga", 0.1668, 0.6672, 0.4785], ["Ga", 0.3336, 0.0001, 0.4801], ["Ga", 0.1666, 0.1635, 0.4785], ["Ga", 0.3359, 0.5027, 0.4773], ["Ga", 0.5016, 0.8362, 0.4789], ["Ga", 0.5011, 0.3327, 0.4798], ["Ga", 0.6637, 0.6666, 0.4782], ["Ga", 0.8336, 0.0005, 0.4796], ["Ga", 0.6663, 0.167, 0.4802], ["Ga", 0.8337, 0.4956, 0.4784], ["Ga", 0.0032, 0.8363, 0.4784], ["Ga", 0.9966, 0.3323, 0.4777], ["N", 0.0, 0.5, 0.4666], ["N", 0.1667, 0.8333, 0.4666], ["N", 0.0, 0.0, 0.4666], ["N", 0.1667, 0.3333, 0.4666], ["N", 0.3333, 0.6667, 0.4666], ["N", 0.3333, 0.1667, 0.4666], ["N", 0.5, 0.5, 0.4666], ["N", 0.6667, 0.8333, 0.4666], ["N", 0.5, 0.0, 0.4666], ["N", 0.6667, 0.3333, 0.4666], ["N", 0.8333, 0.6667, 0.4666], ["N", 0.8333, 0.1667, 0.4666], ["Ga", 0.0, 0.5, 0.4298], ["Ga", 0.1667, 0.8333, 0.4298], ["Ga", 0.0, 0.0, 0.4298], ["Ga", 0.1667, 0.3333, 0.4298], ["Ga", 0.3333, 0.6667, 0.4298], ["Ga", 0.3333, 0.1667, 0.4298], ["Ga", 0.5, 0.5, 0.4298], ["Ga", 0.6667, 0.8333, 0.4298], ["Ga", 0.5, 0.0, 0.4298], ["Ga", 0.6667, 0.3333, 0.4298], ["Ga", 0.8333, 0.6667, 0.4298], ["Ga", 0.8333, 0.1667, 0.4298], ["N", 0.1667, 0.6667, 0.4177], ["N", 0.3333, 1.0, 0.4177], ["N", 0.1667, 0.1667, 0.4177], ["N", 0.3333, 0.5, 0.4177], ["N", 0.5, 0.8333, 0.4177], ["N", 0.5, 0.3333, 0.4177], ["N", 0.6667, 0.6667, 0.4177], ["N", 0.8333, 1.0, 0.4177], ["N", 0.6667, 0.1667, 0.4177], ["N", 0.8333, 0.5, 0.4177], ["N", 0.0, 0.8333, 0.4177], ["N", 1.0, 0.3333, 0.4177], ["Ga", 0.1667, 0.6667, 0.381], ["Ga", 0.3333, 1.0, 0.381], ["Ga", 0.1667, 0.1667, 0.381], ["Ga", 0.3333, 0.5, 0.381], ["Ga", 0.5, 0.8333, 0.381], ["Ga", 0.5, 0.3333, 0.381], ["Ga", 0.6667, 0.6667, 0.381], ["Ga", 0.8333, 1.0, 0.381], ["Ga", 0.6667, 0.1667, 0.381], ["Ga", 0.8333, 0.5, 0.381], ["Ga", 0.0, 0.8333, 0.381], ["Ga", 1.0, 0.3333, 0.381], ["N", 0.0, 0.5, 0.3689], ["N", 0.1667, 0.8333, 0.3689], ["N", 0.0, 0.0, 0.3689], ["N", 0.1667, 0.3333, 0.3689], ["N", 0.3333, 0.6667, 0.3689], ["N", 0.3333, 0.1667, 0.3689], ["N", 0.5, 0.5, 0.3689], ["N", 0.6667, 0.8333, 0.3689], ["N", 0.5, 0.0, 0.3689], ["N", 0.6667, 0.3333, 0.3689], ["N", 0.8333, 0.6667, 0.3689], ["N", 0.8333, 0.1667, 0.3689], ["Ga", 0.0, 0.5, 0.3321], ["Ga", 0.1667, 0.8333, 0.3321], ["Ga", 0.0, 0.0, 0.3321], ["Ga", 0.1667, 0.3333, 0.3321], ["Ga", 0.3333, 0.6667, 0.3321], ["Ga", 0.3333, 0.1667, 0.3321], ["Ga", 0.5, 0.5, 0.3321], ["Ga", 0.6667, 0.8333, 0.3321], ["Ga", 0.5, 0.0, 0.3321], ["Ga", 0.6667, 0.3333, 0.3321], ["Ga", 0.8333, 0.6667, 0.3321], ["Ga", 0.8333, 0.1667, 0.3321], ["N", 0.1667, 0.6667, 0.3201], ["N", 0.3333, 1.0, 0.3201], ["N", 0.1667, 0.1667, 0.3201], ["N", 0.3333, 0.5, 0.3201], ["N", 0.5, 0.8333, 0.3201], ["N", 0.5, 0.3333, 0.3201], ["N", 0.6667, 0.6667, 0.3201], ["N", 0.8333, 1.0, 0.3201], ["N", 0.6667, 0.1667, 0.3201], ["N", 0.8333, 0.5, 0.3201], ["N", 0.0, 0.8333, 0.3201], ["N", 1.0, 0.3333, 0.3201], ["H", 0.3333, 1.0, 0.3009], ["H", 0.1667, 0.1667, 0.3009], ["H", 0.3333, 0.5, 0.3009], ["H", 0.5, 0.8333, 0.3009], ["H", 0.6667, 0.6667, 0.3009], ["H", 0.6667, 0.1667, 0.3009], ["H", 0.8333, 0.5, 0.3009], ["H", 0.0, 0.8333, 0.3009], ["H", 1.0, 0.3333, 0.3009], ["Ga", 0.9977, 0.4959, 0.9991], ["Ga", 0.1712, 0.8298, 0.9971], ["Ga", 0.9994, 0.9996, 0.0056], ["Ga", 0.1628, 0.3332, 0.9983], ["Ga", 0.3339, 0.6698, 0.0115], ["Ga", 0.3332, 0.1649, 0.9982], ["Ga", 0.4957, 0.4981, 0.9991], ["Ga", 0.6618, 0.8248, 0.9973], ["Ga", 0.4978, 0.0009, 0.9994], ["Ga", 0.6651, 0.3449, 0.0009], ["Ga", 0.8429, 0.668, 0.9977], ["Ga", 0.8285, 0.1688, 0.9974], ["N", 0.1631, 0.6648, 0.0133], ["N", 0.3306, 0.9984, 0.0115], ["N", 0.1669, 0.1686, 0.0115], ["N", 0.3296, 0.4985, 0.0129], ["N", 0.5038, 0.8375, 0.0128], ["N", 0.4924, 0.3323, 0.0126], ["N", 0.6698, 0.663, 0.0108], ["N", 0.829, 0.9984, 0.0103], ["N", 0.6648, 0.1709, 0.0115], ["N", 0.8376, 0.5035, 0.0125], ["N", 0.0068, 0.8357, 0.0116], ["N", 0.9967, 0.3283, 0.0116], ["Ga", 0.1619, 0.6664, 0.0498], ["Ga", 0.3327, 0.9999, 0.0479], ["Ga", 0.1689, 0.1686, 0.0487], ["Ga", 0.333, 0.4958, 0.0497], ["Ga", 0.5048, 0.8384, 0.0497], ["Ga", 0.499, 0.3328, 0.0486], ["Ga", 0.6677, 0.6657, 0.0475], ["Ga", 0.8311, 0.0005, 0.0483], ["Ga", 0.6669, 0.1681, 0.048], ["Ga", 0.8337, 0.5005, 0.0485], ["Ga", 0.0007, 0.8315, 0.0486], ["Ga", 0.9993, 0.3325, 0.0479], ["N", 0.0, 0.5, 0.0609], ["N", 0.1667, 0.8333, 0.0609], ["N", 0.0, 0.0, 0.0609], ["N", 0.1667, 0.3333, 0.0609], ["N", 0.3333, 0.6667, 0.0609], ["N", 0.3333, 0.1667, 0.0609], ["N", 0.5, 0.5, 0.0609], ["N", 0.6667, 0.8333, 0.0609], ["N", 0.5, 0.0, 0.0609], ["N", 0.6667, 0.3333, 0.0609], ["N", 0.8333, 0.6667, 0.0609], ["N", 0.8333, 0.1667, 0.0609], ["Ga", 0.0, 0.5, 0.0976], ["Ga", 0.1667, 0.8333, 0.0976], ["Ga", 0.0, 0.0, 0.0976], ["Ga", 0.1667, 0.3333, 0.0976], ["Ga", 0.3333, 0.6667, 0.0976], ["Ga", 0.3333, 0.1667, 0.0976], ["Ga", 0.5, 0.5, 0.0976], ["Ga", 0.6667, 0.8333, 0.0976], ["Ga", 0.5, 0.0, 0.0976], ["Ga", 0.6667, 0.3333, 0.0976], ["Ga", 0.8333, 0.6667, 0.0976], ["Ga", 0.8333, 0.1667, 0.0976], ["N", 0.1667, 0.6667, 0.1097], ["N", 0.3333, 1.0, 0.1097], ["N", 0.1667, 0.1667, 0.1097], ["N", 0.3333, 0.5, 0.1097], ["N", 0.5, 0.8333, 0.1097], ["N", 0.5, 0.3333, 0.1097], ["N", 0.6667, 0.6667, 0.1097], ["N", 0.8333, 1.0, 0.1097], ["N", 0.6667, 0.1667, 0.1097], ["N", 0.8333, 0.5, 0.1097], ["N", 0.0, 0.8333, 0.1097], ["N", 1.0, 0.3333, 0.1097], ["Ga", 0.1667, 0.6667, 0.1465], ["Ga", 0.3333, 1.0, 0.1465], ["Ga", 0.1667, 0.1667, 0.1465], ["Ga", 0.3333, 0.5, 0.1465], ["Ga", 0.5, 0.8333, 0.1465], ["Ga", 0.5, 0.3333, 0.1465], ["Ga", 0.6667, 0.6667, 0.1465], ["Ga", 0.8333, 1.0, 0.1465], ["Ga", 0.6667, 0.1667, 0.1465], ["Ga", 0.8333, 0.5, 0.1465], ["Ga", 0.0, 0.8333, 0.1465], ["Ga", 1.0, 0.3333, 0.1465], ["N", 0.0, 0.5, 0.1585], ["N", 0.1667, 0.8333, 0.1585], ["N", 0.0, 0.0, 0.1585], ["N", 0.1667, 0.3333, 0.1585], ["N", 0.3333, 0.6667, 0.1585], ["N", 0.3333, 0.1667, 0.1585], ["N", 0.5, 0.5, 0.1585], ["N", 0.6667, 0.8333, 0.1585], ["N", 0.5, 0.0, 0.1585], ["N", 0.6667, 0.3333, 0.1585], ["N", 0.8333, 0.6667, 0.1585], ["N", 0.8333, 0.1667, 0.1585], ["Ga", 0.0, 0.5, 0.1953], ["Ga", 0.1667, 0.8333, 0.1953], ["Ga", 0.0, 0.0, 0.1953], ["Ga", 0.1667, 0.3333, 0.1953], ["Ga", 0.3333, 0.6667, 0.1953], ["Ga", 0.3333, 0.1667, 0.1953], ["Ga", 0.5, 0.5, 0.1953], ["Ga", 0.6667, 0.8333, 0.1953], ["Ga", 0.5, 0.0, 0.1953], ["Ga", 0.6667, 0.3333, 0.1953], ["Ga", 0.8333, 0.6667, 0.1953], ["Ga", 0.8333, 0.1667, 0.1953], ["N", 0.1667, 0.6667, 0.2073], ["N", 0.3333, 1.0, 0.2073], ["N", 0.1667, 0.1667, 0.2073], ["N", 0.3333, 0.5, 0.2073], ["N", 0.5, 0.8333, 0.2073], ["N", 0.5, 0.3333, 0.2073], ["N", 0.6667, 0.6667, 0.2073], ["N", 0.8333, 1.0, 0.2073], ["N", 0.6667, 0.1667, 0.2073], ["N", 0.8333, 0.5, 0.2073], ["N", 0.0, 0.8333, 0.2073], ["N", 1.0, 0.3333, 0.2073], ["H", 0.3333, 1.0, 0.2265], ["H", 0.1667, 0.1667, 0.2265], ["H", 0.3333, 0.5, 0.2265], ["H", 0.5, 0.8333, 0.2265], ["H", 0.6667, 0.6667, 0.2265], ["H", 0.6667, 0.1667, 0.2265], ["H", 0.8333, 0.5, 0.2265], ["H", 0.0, 0.8333, 0.2265], ["H", 1.0, 0.3333, 0.2265], ["O", 0.6562, 0.9946, 0.7817], ["Sr", 0.2165, 0.1334, 0.7813], ["Sc", 0.0573, 0.0123, 0.8409], ["Sc", 0.1526, 0.7558, 0.7604], ["O", 0.5009, 0.0093, 0.9653], ["O", 0.4153, 0.1322, 0.6206], ["O", 0.8455, 0.1005, 0.9041], ["O", 0.1704, 0.5844, 0.9219], ["Sr", 0.5174, 0.363, 0.5923], ["Sc", 0.3675, 0.2694, 0.8355], ["O", 0.3573, 0.6797, 0.5588], ["O", 0.6211, 0.6761, 0.7976], ["O", 0.6231, 0.7531, 0.8546], ["O", 0.9742, 0.4139, 0.7741], ["Sr", 0.4752, 0.0309, 0.8635], ["Sr", 0.6418, 0.3551, 0.8949], ["O", 0.8064, 0.1732, 0.9631], ["O", 0.3563, 0.6997, 0.67], ["Sr", 0.949, 0.2392, 0.8667], ["O", 0.0697, 0.7932, 0.9107], ["Sr", 0.9738, 0.9657, 0.905], ["O", 0.1874, 0.2197, 0.9156], ["Sr", 0.8747, 0.7764, 0.7745], ["O", 0.9961, 0.513, 0.8618], ["O", 0.7005, 0.7885, 0.9072], ["O", 0.0291, 0.2772, 0.6149], ["Sr", 0.0994, 0.2291, 0.5763], ["O", 0.7298, 0.249, 0.7434], ["O", 0.3751, 0.5126, 0.8714], ["O", 0.4592, 0.4879, 0.5616], ["O", 0.9703, 0.6546, 0.7419], ["O", 0.2693, 0.0583, 0.8247], ["O", 0.4438, 0.5306, 0.7401], ["Sr", 0.2993, 0.0062, 0.5841], ["O", 0.1781, 0.22, 0.8545], ["Sr", 0.143, 0.0898, 0.7182], ["O", 0.9983, 0.9833, 0.5644], ["Sr", 0.4169, 0.5336, 0.6918], ["Sr", 0.3417, 0.831, 0.7055], ["O", 0.409, 0.0329, 0.6786], ["Sc", 0.6416, 0.2036, 0.953], ["O", 0.7076, 0.3932, 0.5648], ["Sr", 0.2205, 0.4563, 0.7636], ["O", 0.5675, 0.9678, 0.7219], ["Sr", 0.8456, 0.7449, 0.5784], ["O", 0.7493, 0.5935, 0.8774], ["Sc", 0.1896, 0.843, 0.8271], ["O", 0.1136, 0.2162, 0.7511], ["Sc", 0.9498, 0.6329, 0.885], ["O", 0.3276, 0.7997, 0.8406], ["O", 0.9874, 0.0569, 0.6834], ["O", 0.0729, 0.5904, 0.6099], ["Sc", 0.4901, 0.3831, 0.7358], ["O", 0.1952, 0.7981, 0.9644], ["O", 0.0882, 0.734, 0.7971], ["Sc", 0.3257, 0.3189, 0.9452], ["Sc", 0.5854, 0.6239, 0.8853], ["Sc", 0.0186, 0.6447, 0.941], ["O", 0.1745, 0.3419, 0.964], ["Sc", 0.5561, 0.461, 0.7934], ["Sr", 0.7434, 0.9314, 0.6997], ["Sr", 0.7751, 0.6769, 0.8358], ["O", 0.8721, 0.507, 0.9159], ["O", 0.0358, 0.8152, 0.8508], ["O", 0.3878, 0.2718, 0.7059], ["O", 0.4557, 0.4909, 0.9658], ["O", 0.481, 0.4389, 0.9125], ["Sc", 0.3142, 0.3189, 0.8867], ["Sr", 0.7298, 0.9438, 0.8185], ["Sr", 0.3476, 0.2033, 0.659], ["O", 0.1364, 0.7861, 0.5629], ["O", 0.0266, 0.5023, 0.9659], ["Sr", 0.934, 0.4942, 0.8124], ["O", 0.3779, 0.4343, 0.6498], ["Sr", 0.5607, 0.7808, 0.7552], ["O", 0.8889, 0.689, 0.9646], ["Sr", 0.2944, 0.6169, 0.9567], ["O", 0.2269, 0.9568, 0.7518], ["Sr", 0.4414, 0.9265, 0.6427], ["O", 0.9642, 0.9701, 0.8075], ["O", 0.5021, 0.8786, 0.8925], ["O", 0.6401, 0.6318, 0.6027], ["O", 0.4222, 0.2351, 0.8708], ["O", 0.8596, 0.1782, 0.5632], ["O", 0.4711, 0.2862, 0.7687], ["Sr", 0.8193, 0.6824, 0.7099], ["Sr", 0.9208, 0.0909, 0.6433], ["Sr", 0.6699, 0.0012, 0.5872], ["O", 0.3384, 0.3823, 0.8052], ["Sr", 0.567, 0.6922, 0.6415], ["O", 0.5624, 0.1519, 0.92], ["Sc", 0.8259, 0.4498, 0.7538], ["O", 0.6546, 0.3704, 0.9673], ["O", 0.3172, 0.1962, 0.5633], ["Sr", 0.6733, 0.6143, 0.9434], ["Sr", 0.5137, 0.0717, 0.7631], ["O", 0.8989, 0.9835, 0.8617], ["O", 0.4947, 0.0118, 0.5638], ["Sr", 0.6469, 0.9527, 0.9331], ["O", 0.7668, 0.5181, 0.7851], ["Sc", 0.4978, 0.6574, 0.5807], ["Sr", 0.314, 0.9813, 0.9345], ["Sr", 0.2118, 0.5151, 0.6366], ["Sr", 0.5941, 0.1984, 0.7051], ["O", 0.6792, 0.9658, 0.6337], ["Sc", 0.1961, 0.6573, 0.5809], ["O", 0.3838, 0.6915, 0.6076], ["O", 0.3187, 0.1592, 0.9638], ["Sr", 0.8927, 0.3765, 0.5918], ["O", 0.2984, 0.7119, 0.7514], ["O", 0.0643, 0.4842, 0.5603], ["O", 0.5727, 0.4187, 0.8285], ["O", 0.6561, 0.7027, 0.6836], ["O", 0.7065, 0.0818, 0.8534], ["O", 0.6301, 0.7946, 0.9645], ["Sc", 0.6989, 0.9344, 0.8783], ["Sr", 0.8684, 0.1573, 0.7591], ["Sr", 0.997, 0.3244, 0.9336], ["Sr", 0.2733, 0.6643, 0.8822], ["Sr", 0.4175, 0.6148, 0.8289], ["O", 0.8048, 0.8527, 0.7376], ["O", 0.6866, 0.4545, 0.725], ["O", 0.67, 0.8148, 0.5624]]}, "definitions": "The barrier for holes is the channel's valence edge less the insulator's, and that for electrons is the insulator's conduction edge less the channel's. By our own rule, the glass's valence edge passes over one filled level for every 20 anions, which in oxides usually puts it 0.2 to 0.7 eV under the highest, and with nitrogen can put it further. Its conduction edge passes over up to as many empty levels that are spread over fewer than ten atoms.", "run_times": ["r²SCAN and HSE06 on the channel's crystal (4 atoms): 11 s on 16 vCPUs (Intel Xeon).", "melt, quench and vibrations of the glass with PET-MAD, 6 runs (101 atoms): 1,729 to 1,789 s each on 4 vCPUs (AMD EPYC).", "r²SCAN relaxation of the glass in the DFT code, 6 runs (101 atoms): 144 to 519 s each on 16 vCPUs (AMD EPYC, Intel Xeon).", "levels of the glass in the DFT code, once with HSE06 and twice with dielectric-dependent PBE0, 6 runs (101 atoms): 299 to 810 s each on 16 vCPUs (AMD EPYC, Intel Xeon).", "melt and quench of the insulator on the channel with PET-MAD, 10 runs (291 atoms): 1,248 to 2,898 s each on 16 vCPUs (AMD EPYC, Intel Xeon).", "r²SCAN relaxation of the stack in the DFT code, 10 runs (381 atoms): 662 to 1,728 s each on 16 vCPUs (Intel Xeon)."]}